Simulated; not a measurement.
{"formula": "Fe5Si3", "space_group": "Im-3m", "property": "optical response and colour of a metal", "method": {"name": "r²SCAN", "program": "dft", "known_error": "In our tests on 21 metals, its reflectance near 633 nm missed the measured one by 4 percentage points in the median, but by 19 to 28 in copper, TiN and AuAl₂, and in an earlier test by 38 in VN."}, "notes": ["The spectrum is that of independent particles, without local fields or spin–orbit coupling. The free electrons' damping isn't calculated, but taken as 0.1 eV. The transitions between bands are smeared by 0.1 eV, and their lifetimes, which would smooth peaks and dips, are left out.", "A reflectance is a flat surface's at normal incidence, and the colour is that of its mirror reflection in daylight. They and ε are means over polarisations. The film is free-standing and has that mean ε, and the sunlight is AM1.5G. The sphere is far smaller than the wavelength, and a value for a range is a mean over photon energy.", "These are the figures of the magnetic order that is given, and can change much with that order. The plasma energy and colour can be far off if the moments are false.", "The lowest plasmon is taken as the first energy at which ε₁ rises through zero with an ε₂ under 2, or under 5 if that zero is sharp. The strongest peak of energy loss can lie far higher. Over 8 eV ε₁ often grazes zero, so the plasmon can be many eV wide, and another zero could have counted. Its energy hasn't been tested against measurement.", "The remaining notes are on the crystal's structure and ground state.", "r²SCAN puts the magnetic metals Cr, Fe and Co too low in energy beside many of their compounds, so one that has been made can seem unstable, most of all where that element is among its competing phases.", "r²SCAN can give a metal moments that are too large, or that the real one lacks, and can choose the wrong order."], "caution": "The crystal's structure or ground state is in some doubt; see the notes after the results.", "structure": {"cell": {"a": 5.493}, "sites": [["Fe", "2a", 0, 0, 0], ["Fe", "8c", 0.25, 0.25, 0.25], ["Si", "6b", 0, 0.5, 0.5]], "relaxed_in": "r²SCAN", "starting_structure": "a calculated one from the Alexandria database"}, "values": {"unscreened_plasma_energy_of_free_electrons_eV": 1.93, "lowest_plasmon_eV": 23.67, "interband_onset_eV": null, "reflectance_percent": {"450 nm": 54, "550 nm": 55, "633 nm": 59, "650 nm": 58}, "permittivity_at_633_nm": {"ε1": 14, "ε2": 35}, "interband_ε2": {"0.5 eV": 27, "0.75 eV": 16, "1 eV": 12, "1.25 eV": 13, "1.5 eV": 14, "2 eV": 34, "3 eV": 18, "5 eV": 8.0}, "colour_CIELAB": {"L*": 79, "a*": 3, "b*": 2, "C*": 3}, "sunlight_absorbed_by_an_opaque_piece_percent": 48, "daylight_through_a_10_nm_film_percent": 16, "absorption_of_a_small_sphere_in_water_um2_per_um3": {"400 to 700 nm": 10, "700 to 1350 nm": 2.3}, "mean_interband_ε2_from_800_to_2500_nm": 15}, "ground_state": {"method": "r²SCAN", "program": "dft", "energy_above_hull_meV_per_atom": 44, "magnetic_order": "ferromagnetic"}, "notes_on_the_results": {"notes": ["The mean ε₁ first rises through zero at 0.56 eV, but with an ε₂ of 24 that is too damped to count as a plasmon. The lowest zero that is sharp, or has little loss, is the plasmon at 23.67 eV.", "Up to 8 eV, the mean ε₂ of the transitions between bands has local peaks of 36 at 1.9 eV and 11 at 6.6 eV. It is already over 1 at 0.3 eV, the lowest energy that is looked at, so no onset is given. A clear window, in which it stays under 1 just above the plasmon, is looked for only where the plasmon lies under 5 eV.", "Between 0.5 and 5 eV, a small sphere of it in water absorbs with its most prominent peak at 4.10 eV, where its cross-section for each volume is 39 μm² per μm³ and ε is 1.7 + 7.9i. The sphere's plasmon needs ε₁ near −3.5 and a small ε₂.", "The remaining notes are on the crystal's structure and ground state.", "Another structure of this formula, a measured one (COD 9009219) in space group P6_3/mcm, lies 37 meV per atom below the crystal."]}, "run_times": {"this_property": ["r²SCAN single point with independent-particle optics (8 atoms, 12×12×12 k-mesh, 54 empty bands, spin-polarised): 13 min on 4 vCPUs (AMD EPYC)."]}}